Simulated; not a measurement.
{"formula": "BaAl(BO3)F2", "space_group": "P6_3/m", "property": "electronic permittivity and Born charges", "method": {"name": "HSE06 perturbation theory, with the ions held, on the structure from r²SCAN", "program": "dft", "known_error": "In our tests of HSE06 on 19 crystals without moments, the electronic permittivity was typically 2% from the measured one, and at worst 35% too low."}, "notes": ["The indices and the reflectance, at normal incidence, hold well below the gap and above the vibrations, and the polarisability is by Clausius and Mossotti's relation. A single permittivity is a mean over directions, and the single index and the reflectance follow from the mean electronic permittivity. The principal indices are listed lowest first, and the birefringence is their spread.", "Tensors have x along a and y in the plane of a and b, and a Born tensor is that of the atom at its site's listed position, with a row for each direction of the field.", "The structure's stability wasn't tested in HSE06.", "The remaining notes are on the crystal's structure and ground state.", "The gap in r²SCAN is typically 20 to 30% too narrow, by our tests."], "structure": {"cell": {"a": 4.887, "c": 9.372}, "sites": [["Ba", "2b", 0, 0, 0], ["Al", "2c", "1/3", "2/3", 0.25], ["B", "2d", "2/3", "1/3", 0.25], ["O", "6h", 0.3829, 0.0555, 0.25], ["F", "4f", "1/3", "2/3", 0.0538]], "relaxed_in": "r²SCAN", "starting_structure": "a calculated one from the Materials Project"}, "values": {"electronic_permittivity": 2.61, "refractive_index": 1.61, "principal_refractive_indices": [1.588, 1.628, 1.628], "birefringence": 0.04, "reflectance_below_the_gap": 0.055, "electronic_polarisability_Å3_per_formula_unit": 8.07, "electronic_permittivity_tensor": [[2.65, 0, 0], [0, 2.65, 0], [0, 0, 2.52]], "born_charges_e": [{"site": "Ba", "mean": 2.71, "tensor": [[2.66, -0.04, 0], [0.04, 2.66, 0], [0, 0, 2.81]]}, {"site": "Al", "mean": 2.86, "tensor": [[2.87, 0.14, 0], [-0.14, 2.87, 0], [0, 0, 2.84]]}, {"site": "B", "mean": 2.13, "tensor": [[2.79, -0.02, 0], [0.02, 2.79, 0], [0, 0, 0.81]]}, {"site": "O", "mean": -1.75, "tensor": [[-1.63, -0.32, 0], [-0.31, -2.37, 0], [0, 0, -1.24]]}, {"site": "F", "mean": -1.23, "tensor": [[-1.16, -0.03, 0], [0.03, -1.16, 0], [0, 0, -1.37]]}]}, "ground_state": {"method": "r²SCAN", "program": "dft", "energy_above_hull_meV_per_atom": 0, "magnetic_order": "none"}, "run_times": {"this_property": ["HSE06 single point (16 atoms, 18 k-points): 7 s on 16 vCPUs (AMD EPYC).", "HSE06 DFPT permittivity and Born charges with their ground state (16 atoms, 18 k-points, further k-points of its own for the field's response): 32 s on 16 vCPUs (AMD EPYC).", "Together these used 10 vCPU-minutes."]}}